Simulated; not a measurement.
{"film": "amorphous Ga₂O₃", "defect": "two H in an oxygen vacancy", "method": "Plane-wave PAW DFT in VASP 6.6.1, with the potentials In_d, Ga_d_GW, Zn, O and H, at 450 eV, in a periodic amorphous cell of about 72 metal atoms, made self-consistent at the one k-point (¼, ¼, ¼). Each run begins with a rough one in PBEsol, which in a charged cell gives a BRMIX warning, as it starts from neutral atoms. Every run is a single point at a structure that r²SCAN relaxed in our DFT code, in a cell that a learned potential had quenched. A defect's structure is a minimum from a search about one site. It needn't be the lowest there, nor its charge the stable one. The cell has one defect for about 100 O, and a uniform background cancels any charge. Its O are matched to the perfect film's by the least movement, which also names any vacant site, and a distance from the defect is from the nearest of that site and its H. r²SCAN and LAK are meta-GGAs, and HSE06 is a screened hybrid. A quadrupole coupling, as NMR sees it, is C_Q = eQV_zz/h, where V_zz is the largest principal value in size of the electric field gradient at the nucleus, with the atoms at rest and no spin. η is that tensor's asymmetry, from 0 to 1, and near 1 the sign of C_Q means little. Q is 2.85783 for ²H, −25.58 for ¹⁷O, 772 for ¹¹⁵In, 107 for ⁷¹Ga and 122 for ⁶⁷Zn, in mb (Pyykkö, Mol. Phys. 116, 1328, 2018), the last good to 8%. The cores are frozen, so their polarisation is left out. The atoms described are any H, any hydroxyl's O, the nearest metal to any H on metal and, where electrons are trapped, the nearby metal or pair of metals whose spheres gain most s electrons in r²SCAN. Beside an H, those must also match the metals that hold the electrons in our DFT code. If that leaves no O or no metal, the most changed one is added, which is that within 4 Å whose 1s level the defect moves most, up or down. In, Ga and Zn count as bonded to O within 2.65, 2.35 and 2.5 Å, and to H within 2.45, 2.2 and 2.25, and H to O within 1.3.", "film's_making": "The film is modelled by 8 cubic, periodic and stoichiometric cells of 180 atoms, with no surface and no hydrogen of their own. A learned potential cooled each from a melt, at 10 K/ps from 1,900 to 700 K, at no pressure. r²SCAN relaxed the cells to zero pressure, though a cube keeps a shear stress of about 1 GPa, and aged them: it put a vacancy (neutral, and +2) or a proton at each O, or a hydride beside each metal atom, relaxed, undid that and relaxed again, and kept any form that was over 0.04 eV lower with no O–O or metal–metal bond. A wider search can still find lower ones. A sputtered or ALD film isn't made so, and its structure may differ.", "known_errors": "Against PySCF's r²SCAN with all electrons in 11 small molecules, the gradients at In, Ga and Zn were on average 10 to 12% too small with the usual potentials, and 2 to 4% with semicore ones, which free the next s and p shells. With either they were about 4% too small at O, and 3% too large at H. In four cells of amorphous InGaZnO₄, semicore potentials raised In's by 10%, Ga's by 9% and Zn's by 4%. No value here is corrected for that. In five defects' cells with the usual potentials, a cutoff of 600 eV or four k-points moved an element's in r²SCAN by under 1% on average. No larger cell was tried, and no second code has repeated a film.", "lab_check": "Against seven measured couplings of Zn, Ga and O in crystalline oxides and hydroxides, r²SCAN's median miss was 20%, which misses our bar of 15%, LAK's 20% and HSE06's 18%. r²SCAN's were 20 to 26% too small at three Ga, 43% at the one Zn, and up to 17% too large at three O. With semicore potentials, which we tried afterwards, its median miss was 18%. We found none at In or H, or in a film.", "series": "Quadrupole couplings: pairs of H in oxygen vacancies in amorphous Ga₂O₃", "cell": {"name": "cell 8, site 156", "atoms_with_no_defect": "Ga72 O108", "side_Å": 12.96, "film's_density_g/cm³": 5.26}, "charge": "+2", "hydrogen_is": "one H on metal and a hydroxyl", "metals_about_the_vacant_site_in_the_perfect_film": "Ga3", "atoms_within_4_Å_of_the_defect_or_described_below,_by_their_numbers_in_this_cell,_xyz_in_Å": "the vacant site: 0.20 -0.25 0.11; H 179: 0.00 0.00 0.00; H 180: -0.88 -2.31 -3.19; O 84: -0.87 -1.88 -4.07; Ga 56: -1.33 0.84 -0.30; O 172: -0.07 -2.49 -1.55; Ga 20: 0.76 -1.28 2.05; Ga 50: -0.74 -0.02 -3.84; O 150: 1.98 0.05 1.74; Ga 61: 0.15 -2.95 -5.31; Ga 14: 1.35 -1.27 -1.81; O 165: 0.34 -4.32 -3.93; O 95: -2.36 -0.72 -0.70; O 170: -0.56 -2.44 1.26; O 91: 0.68 0.23 -2.58; Ga 8: 0.87 -4.08 -2.12; Ga 1: -1.50 -2.32 -0.36; O 110: 0.55 2.70 0.20; O 151: -1.86 1.64 1.26; O 158: 2.67 -1.40 -0.57; Ga 68: 1.81 1.89 1.27; O 137: -3.77 -2.38 -2.42; O 135: -1.70 2.20 -1.48; O 97: 2.21 -2.75 -2.73; Ga 39: 3.47 -0.23 0.61; Ga 58: -1.45 0.79 2.90; O 79: -2.42 0.63 -3.97; O 98: 0.11 2.03 2.75; O 169: -2.50 -3.83 -0.59; O 159: -3.20 -3.00 -5.61; O 161: -0.24 -0.67 3.51; Ga 71: -4.12 -3.16 -4.05; O 163: 3.23 1.54 0.04; O 162: -0.55 -1.58 6.32; O 122: -0.22 -5.47 -1.52; O 124: 1.98 -2.59 -5.43; O 140: -3.62 -4.71 -3.13; Ga 18: -0.78 3.26 1.50; O 108: 1.74 -2.78 2.33; O 173: -2.66 -0.68 2.65; O 103: 0.35 0.87 -4.97; Ga 10: -2.45 -1.58 6.31; Ga 9: -4.11 -0.86 -1.46", "nuclei": [{"nucleus": "²H of atom 179", "is": "an H on metal", "neighbours_(and_how_many_O_each_metal_has)": "Ga at 1.60 Å (3 O); nearest O at 2.56 and 2.64 Å", "C_Q_MHz": {"r²SCAN": 0.065, "LAK": 0.067, "HSE06": 0.066}, "η": {"r²SCAN": 0.04, "LAK": 0.05, "HSE06": 0.05}}, {"nucleus": "²H of atom 180", "is": "a hydroxyl's H", "neighbours_(and_how_many_O_each_metal_has)": "nearest O at 0.979 and 1.84 Å; its O has Ga at 1.88 Å (4 O), Ga at 1.93 Å (5 O)", "C_Q_MHz": {"r²SCAN": 0.247, "LAK": 0.246, "HSE06": 0.249}, "η": {"r²SCAN": 0.1, "LAK": 0.11, "HSE06": 0.1}}, {"nucleus": "¹⁷O of atom 84", "is": "a hydroxyl's O", "neighbours_(and_how_many_O_each_metal_has)": "Ga at 1.88 Å (4 O), Ga at 1.93 Å (5 O); H at 0.979 Å", "from_the_defect_Å": 0.98, "in_the_perfect_film": "Ga at 1.83 Å (4 O), Ga at 1.90 Å (5 O), Ga at 2.04 Å (5 O)", "moved_from_there_Å": 0.64, "in_the_perfect_film_in_r²SCAN": {"C_Q_MHz": 5.35, "η": 0.43}, "C_Q_MHz": {"r²SCAN": 6.57, "LAK": 6.39, "HSE06": 6.72}, "η": {"r²SCAN": 0.55, "LAK": 0.64, "HSE06": 0.53}}, {"nucleus": "⁷¹Ga of atom 56", "is": "the nearest metal to an H on metal", "neighbours": "O at 1.83, 1.84 and 1.92 Å; H at 1.60 Å; nearest metal Ga at 3.06 Å", "from_the_defect_Å": 1.6, "in_the_perfect_film": "O at 1.81, 1.84, 1.90 and 1.90 Å; nearest metal Ga at 3.07 Å", "moved_from_there_Å": 0.04, "in_the_perfect_film_in_r²SCAN": {"C_Q_MHz": 21.3, "η": 0.35}, "C_Q_MHz": {"r²SCAN": 22.5, "LAK": 22.4, "HSE06": 23.0}, "η": {"r²SCAN": 0.96, "LAK": 0.96, "HSE06": 0.96}}], "other_atoms_within_4_Å": {"columns": "the atom (and its neighbours), its distance from the defect in Å, C_Q in MHz in the perfect film in r²SCAN, the same here in r²SCAN, LAK and HSE06, and η here in r²SCAN", "rows": ["O 172 (Ga3) 1.84 4.89 4.27 4.02 4.44 0.19", "Ga 20 (4 O, was 5 O) 2.27 10.7 23.8 24.1 24.7 0.28", "Ga 50 (4 O) 2.38 18.8 27.2 26.9 27.7 0.57", "O 150 (Ga3) 2.43 4.01 4.99 4.70 5.15 0.53", "Ga 61 (5 O) 2.44 12.2 -5.6 -5.5 -5.8 0.82", "Ga 14 (4 O) 2.46 -16.4 25.5 25.6 26.5 0.84", "O 165 (Ga3) 2.47 4.84 4.89 4.55 5.03 0.50", "O 95 (Ga3) 2.56 5.31 5.18 4.80 5.42 0.41", "O 170 (Ga3) 2.59 5.05 4.84 4.60 4.98 0.14", "O 91 (Ga3) 2.68 5.09 5.36 5.09 5.47 0.47", "Ga 8 (5 O) 2.71 22.6 20.9 20.9 21.5 0.67", "Ga 1 (4 O) 2.72 6.6 8.9 8.9 9.5 0.79", "O 110 (Ga3) 2.76 4.68 4.71 4.46 4.87 0.37", "O 151 (Ga3) 2.78 3.54 3.68 3.42 3.81 0.24", "O 158 (Ga3) 2.81 5.45 5.00 4.63 5.21 0.84", "Ga 68 (5 O) 2.91 16.1 16.2 16.3 16.6 0.59", "O 137 (Ga3) 2.99 5.80 5.79 5.53 5.90 0.42", "O 135 (Ga3) 3.15 5.19 4.79 4.45 4.99 0.69", "O 97 (Ga4, was Ga3) 3.15 2.39 -2.01 -1.95 -2.01 0.84", "Ga 39 (4 O) 3.31 -13.2 18.9 18.9 19.6 0.84", "Ga 58 (5 O) 3.34 12.5 9.6 9.7 9.9 0.78", "O 79 (Ga3) 3.40 5.56 5.31 4.96 5.44 0.80", "O 98 (Ga4) 3.42 2.23 2.44 2.33 2.53 0.56", "O 169 (Ga3) 3.42 6.26 6.45 6.08 6.61 0.36", "O 159 (Ga3) 3.43 5.07 5.29 4.92 5.49 0.32", "O 161 (Ga3) 3.45 5.56 5.21 5.02 5.32 0.20", "Ga 71 (4 O) 3.46 25.5 20.9 20.8 21.6 0.67", "O 163 (Ga3) 3.52 4.60 4.70 4.37 4.90 0.31", "O 162 (Ga3) 3.54 6.12 6.78 6.44 6.95 0.56", "O 122 (Ga3) 3.63 6.03 5.87 5.44 6.08 0.23", "O 124 (Ga3) 3.64 4.68 4.80 4.54 4.94 0.47", "O 140 (Ga3) 3.64 5.44 5.62 5.23 5.81 0.66", "Ga 18 (5 O) 3.67 21.7 25.1 25.2 25.8 0.58", "O 108 (Ga3) 3.71 4.77 4.52 -4.19 4.71 0.97", "O 173 (Ga3) 3.81 5.13 5.02 4.65 5.26 0.26", "O 103 (Ga3) 3.85 4.00 3.68 3.36 3.90 0.27", "Ga 10 (4 O, was 5 O) 3.86 8.1 15.9 16.0 16.6 0.62", "Ga 9 (5 O) 3.94 -13.2 -7.2 -7.4 -7.5 0.20"]}, "run_times": ["r²SCAN ground state, with core levels and field gradients, in VASP, 2 runs (180 to 181 atoms): 331 to 736 s each on 16 vCPUs (AMD EPYC).", "LAK ground state, with core levels and field gradients, in VASP (181 atoms): 850 s on 16 vCPUs (AMD EPYC).", "HSE06 ground state, with core levels and field gradients, in VASP (181 atoms): 2,574 s on 16 vCPUs (AMD EPYC)."]}